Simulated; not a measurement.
{"formula": "Cd3BeS4", "space_group": "P-43m", "property": "point defect", "of": {"defect": "Be vacancy"}, "method": {"name": "HSE06 supercell at one k-point, with the atoms held where r²SCAN left them after a search in PBEsol, and corrected for its size", "program": "VASP 6.6.1, with our DFT code for the band gap and the permittivities, and pydefect 0.10.1 for the correction", "known_error": "This sort of defect wasn't checked systematically, but donors' levels deeper than 0.1 eV were 0.3 eV from measured ones on average, and anion vacancies' 0.5 eV; it binds localised holes less deeply than our study in r²SCAN, by up to 2 eV in the widest gaps."}, "notes": ["Only the nearest neighbours are listed, so longer bonds may be left out.", "The remaining notes are on the crystal's structure and ground state.", "The gap in r²SCAN is typically 20 to 30% too narrow, by our tests."], "caution": "Some of these results are doubtful; see the notes after them.", "values": {"host_band_gap_eV": 2.76, "stable_charges": [4, 2, 0, -2], "further_charges_may_be_stable": true, "transition_levels": [{"charges": "+4/+2", "above_valence_band_eV": 0.22, "below_conduction_band_eV": 2.53}, {"charges": "+2/0", "above_valence_band_eV": 0.97, "below_conduction_band_eV": 1.79}, {"charges": "0/-2", "above_valence_band_eV": 1.05, "below_conduction_band_eV": 1.71}]}, "structure": {"cell": {"a": 5.616}, "sites": [["Cd", "3c", 0, 0.5, 0.5], ["Be", "1a", 0, 0, 0], ["S", "4e", 0.2216, 0.2216, 0.2216]], "relaxed_in": "r²SCAN", "starting_structure": "a calculated one from the Alexandria database"}, "ground_state": {"method": "r²SCAN", "program": "our DFT code", "energy_above_hull_meV_per_atom": 51, "magnetic_order": "none"}, "notes_on_the_results": {"notes": ["Charges from +4 to −2 were calculated, in a supercell of 48 atoms whose images lie 9.7 Å apart. There, at one mean-value k-point, away from Γ, VASP relaxed 39 defect structures with PBEsol, and then, with r²SCAN, the best at each charge that the defect held. A relaxation stops, often at its first step in the second functional, once it is predicted to gain under 4 meV more in the first or 8 meV in the second, and that gain is counted. One that runs out of steps may have up to 50 meV left. The size correction (after Kumagai and Oba) uses a static permittivity of 9.0.", "VASP then ran HSE06 on seven of the defect's structures and on the perfect cell, with the atoms held. Those are the states that were stable in r²SCAN or might become so, and the hybrid hasn't tested any other charge. The valence-band top is the perfect cell's highest level, moved by r²SCAN's step from its k-point to the true top, and the gap of 2.8 eV is HSE06's by our DFT code.", "As the Fermi level rises through the gap, the defect's charge goes from +4 to +2, then 0, then −2. (+4/+2) lies 0.22 eV above the valence-band top and 2.53 eV below the conduction-band bottom. It takes more than one electron at once (negative U), and there the charge +3 lies 0.19 eV higher. (+2/0) lies 0.97 eV above the valence-band top and 1.79 eV below the conduction-band bottom. It takes more than one electron at once, and there the charge +1 lies at most 0.97 eV higher (which is what a free hole adds to the charge of 0), so the size of any negative U isn't known. (0/−2) lies 1.05 eV above the valence-band top and 1.71 eV below the conduction-band bottom. It takes more than one electron at once (negative U), and there the charge −1 lies 0.15 eV higher.", "Counting from the valence-band top, the study from r²SCAN's energies, in the same gap, has (+4/+2) at 0.14 eV; (+2/−1) unsettled at 0.82 eV; (−1/−2) at 1.25 eV. That study's energy at a charge of −1 isn't plain r²SCAN's, whose self-interaction tends to spread a carrier. The trapped hole's energy is taken from its orbital, as calculated in the same structure without that carrier.", "At a charge of −2, its 4 nearest S (at first 2.16 Å away) move about 0.15 Å outwards. At a charge of 0, its 4 nearest S (at first 2.16 Å away) move by up to 0.2 Å outwards and 0.4 Å inwards, and two S have formed a bond of 2.10 Å. At a charge of +2, one S atom nearby moves 2.0 Å, into the empty site, and then has 2 S at 2.09 Å. At a charge of +4, one S atom nearby moves 1.9 Å, into the empty site, and then has 2 S at 1.97 to 2.11 Å, while one other S atom moves 1.9 Å towards the site, and 4 atoms have between them formed 3 S–S bonds of 1.97 to 2.13 Å.", "With self-interaction taken out, the study in r²SCAN traps a hole 1.25 eV from the valence-band top, at a charge of −1. Methods can differ by half an eV or more on such a carrier, even on one structure.", "At a charge of 0 or above, the vacancy's holes can bond the anions around it in many ways. So further starting structures brought those anions together, or moved one towards the empty site. The most promising new structures, if any, were also relaxed in r²SCAN, and count where it finds them clearly lower. A still lower one isn't ruled out. That near the valence-band top, and at so high a charge, (+4/+2) may not lie in the gap at all, given the error of the correction for the cell's size.", "HSE06 often makes so wide a gap too narrow, by a few tenths of an eV or, in the widest, by over 2 eV, so levels may lie further from one edge or both than is given, and one just inside the true gap may be missed."]}, "run_times": {"this_property": ["Our DFT code, r²SCAN single point (8 atoms, 54 k-points): 6 s on 4 vCPUs (AMD EPYC).", "Our DFT code, HSE06 single point with band energies (8 atoms, 54 k-points, bands at 2 k-points): 23 s on 16 vCPUs (AMD EPYC).", "Our DFT code, r²SCAN single point with band energies (8 atoms, 5×5×5 k-mesh, bands at 4 k-points): 6 s on 4 vCPUs (AMD EPYC).", "Our DFT code, r²SCAN DFPT Γ-point phonons, permittivity and Born charges with their ground state (8 atoms, 5×5×5 k-mesh, further k-points of its own for the field's response): 24 s on 16 vCPUs (AMD EPYC).", "pydefect, finite-size charge corrections, 58 runs: 2 to 4 s each on 4 vCPUs, summing to 2.1 min.", "Its runs, timed or not, include those on the perfect crystal, and the semilocal search for the defect's structures."]}}